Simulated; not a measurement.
{"property": "XPS core-level shifts at a defect", "host": "germanium", "formula": "Ge", "space_group": "Fd-3m", "defect": "S on a site of Ge", "symbol": "S_Ge(0)", "charge": 0, "series": ["Core-level shifts of the host's atoms around a guest on a site of Ge in germanium"], "method": "Every value is calculated by DFT, and not measured, in the plane-wave PAW program VASP 6.6.1. The cell has 216 sites, on the measured lattice (at 298 K, doi:10.1107/S0021889875010965), with one mean-value k-point, a cutoff of 410 eV, a finer grid for the density than usual and the PAW files Ge_GW and S_GW. The Ge that gets a hole has Ge_d_GW instead, whose d shell is in the valence, both with the hole and without, but not in the relaxation or the table of atoms. The start is the lowest state of this charge in an earlier search of many sites, shapes and spins, in r²SCAN and HSE06. Its relaxation is in the meta-GGA r²SCAN, as a closed shell. That state's bonds, charges and core levels are used to choose at most three atoms, within 5.5 Å of the defect. On that structure, r²SCAN, the screened hybrid HSE06 and the GGA PBEsol give each one's binding energy as the difference of two total energies (ΔSCF), without and with a whole core hole. Its electron leaves the cell, the valence electrons relax, and the atoms and the other core electrons are held. The hole has no spin, and there is no spin–orbit coupling. Such an energy holds a constant of the PAW file, so only its shift is given, from a reference in the same supercell. Our own code aligns each cell with the perfect one by its far atoms' core levels, and takes out the potential of a charged defect's images, as Kumagai and Oba's point charges (Phys. Rev. B 89, 195205) in the crystal's calculated static permittivity. Bader charges are from critic2, with the smooth valence density summed in the whole density's basins, so they can differ from all-electron ones. The warm-ups start from neutral atoms' density, which in a charged cell draws a harmless warning from VASP's mixer (BRMIX).", "definitions": "A positive shift is to a higher binding energy. It's that between two peaks of one sample, with one Fermi level, in the limit of few defects. A defect that moves the Fermi level also moves all the peaks together, which isn't counted. A charged defect's own potential is counted, with no screening by free carriers or by a nearby defect of the other sign. The initial-state part is from the Kohn–Sham core level in the ground state, and the screening part is the rest, which is negative where the electrons screen the hole better than at the reference. The final state is the one that an SCF with a closed shell reached, and there are no satellites, widths or intensities. Few atoms lie beside a dilute defect, so a shift doesn't show that its peak could be seen. A small v is a vacancy.", "lab_check": "This method missed its lab check, whose mark was a mean miss of 25%. On 36 shifts of a host's atom with one or two known bonds changed, r²SCAN's mean miss was 0.63 eV, or 56% of the measured shifts' mean size (59% in HSE06 and 52% in PBEsol). Of the 34 that were measured at 0.3 eV or more, it gave 33 the right sign and 1 almost no shift, but it gave the smaller shift of Si–H in silicon the wrong sign. All are lines of O, C, Si, Ge or As, so no metal's line was checked, and none was measured at a lone defect in a bulk crystal. They are of the same bond at a surface, at an interface or in a film, where its strain, screening and charge differ. Our shift was too large in 13 of the 14 where our defect was charged (mostly O–H), and too small in 15 of the 22 where it was neutral. On 6 shifts between two forms of a guest, mostly in heavily doped or implanted samples, r²SCAN's mean miss was 2.55 eV (89%), with every sign right. Most of that miss is from two shifts in SiO₂ between forms of opposite charge, which it made about 2.5 times too large.", "known_error": "In our tests in r²SCAN, a cell about twice as large moved 35 shifts at 16 charged defects by a mean 0.02 eV (1.5% of their mean size) and at most 0.08, and 12 shifts at 6 neutral ones by a mean 0.04 eV (6%) and at most 0.15, at a deep defect in silicon. A cutoff of 600 eV with harder PAW files for the light elements moved 20 shifts by a mean 0.01 eV (0.7%). Like atoms' core levels in the perfect cells differ by up to 0.04 eV, and mostly by under 0.01, so a shift of under 0.1 eV means little. Searching 61 defects again, with three times the random moves, found a lower state at 7 of their 183 stable charges (4%).", "notes": ["S's own line isn't given, as this defect is the reference for S's other forms in this crystal.", "With one k-point, atoms that should be alike beside a deep defect in silicon can differ in their places and shifts, and the most shifted of them is the one given. This host's narrow gap probably gives it the same error.", "In the lab check, r²SCAN gave this defect's Ge with 1 S at 2.38 Å and 3 Ge at 2.45 to 2.47 Å a 2p shift of +0.52 eV from the host's mean line."], "lines": [{"line": "Ge 2p", "atom": "Ge3", "which": "the Ge whose bonds the defect changes most, or one of several such, which is on or near a site of its own, 2.4 Å from the nearest part of the defect", "neighbours_in_r²SCAN": "1 S at 2.38 Å and 3 Ge at 2.45 to 2.47 Å", "Bader_charge_in_r²SCAN_e": 0.26, "against": "the line of Ge in the perfect crystal", "note": "With the hole the lowest empty level lies only 0.18 eV in r²SCAN and 0.06 eV in PBEsol above the highest filled one, at this k-point. So some charge may have fallen towards that hole, or another final state may lie close by, and this shift is less sure.", "shift_eV": {"r²SCAN": 0.52, "HSE06": 0.59, "PBEsol": 0.41}, "agreement_between_methods": "The three methods agree on the sign. They span 0.18 eV, or 36% of their mean size.", "parts_in_r²SCAN_eV": {"initial_state": 0.52, "screening": 0.0}, "alignment_and_images_included_in_r²SCAN_eV": 0.0, "reference_sites_in_r²SCAN": [{"neighbours": "4 Ge at 2.45 Å", "Bader_charge_e": 0.0}]}, {"line": "Ge 2p", "atom": "Ge2", "which": "of the Ge at and around the defect, the one with the largest initial-state shift, which is on or near a site of its own, 2.1 Å from the nearest part of the defect", "neighbours_in_r²SCAN": "3 Ge at 2.47 Å", "Bader_charge_in_r²SCAN_e": 0.01, "against": "the line of Ge in the perfect crystal", "shift_eV": {"r²SCAN": -0.91, "HSE06": -0.92, "PBEsol": -0.78}, "agreement_between_methods": "The three methods agree on the sign. They span 0.14 eV, or 16% of their mean size.", "parts_in_r²SCAN_eV": {"initial_state": -0.92, "screening": 0.01}, "alignment_and_images_included_in_r²SCAN_eV": 0.0, "reference_sites_in_r²SCAN": [{"neighbours": "4 Ge at 2.45 Å", "Bader_charge_e": 0.0}]}], "structure_in_r²SCAN": {"shape": "One S lies between the sites, with 3 Ge at 2.38 Å. A 4-fold site of Ge is empty, 1.08 Å from the S.", "largest_force_eV_per_Å": 0.03, "triplet_above_the_closed_shell_at_this_structure_and_k_point_eV": 0.62, "primitive_cell_Å": ["0.0000 2.8289 -2.8289", "-2.8285 -2.8288 0.0000", "0.0000 2.8289 2.8289"], "supercell_matrix": [[3, 6, 3], [3, 0, 3], [3, 0, -3]], "nearest_image_Å": 17}, "run_times": ["r²SCAN relaxation in VASP, with core levels and a triplet's single point (216 atoms): 1,543 s on 16 vCPUs (AMD EPYC).", "r²SCAN relaxation of the perfect cell in VASP, with core levels (216 atoms): 403 s on 16 vCPUs (AMD EPYC).", "r²SCAN single point in VASP, and its Bader charges in critic2, 2 runs (216 atoms): 734 to 897 s each on 16 vCPUs (AMD EPYC, Intel Xeon).", "r²SCAN single points without a core hole and with each, in VASP, from a semilocal warm-up, 3 runs (216 atoms): 943 to 1,184 s each on 16 vCPUs (AMD EPYC).", "HSE06 single point without a core hole, in VASP, from a semilocal warm-up, 4 runs (216 atoms): 1,335 to 2,966 s each on 16 vCPUs (AMD EPYC, Intel Xeon).", "HSE06 single point with a core hole, in VASP, from a semilocal warm-up, 3 runs (216 atoms): 1,798 to 2,381 s each on 16 vCPUs (AMD EPYC).", "PBEsol single points without a core hole and with each, in VASP, from a semilocal warm-up, 3 runs (216 atoms): 379 to 531 s each on 16 vCPUs (AMD EPYC).", "PBEsol single point without a core hole, in VASP, from a semilocal warm-up (216 atoms): 180 s on 16 vCPUs (AMD EPYC)."]}